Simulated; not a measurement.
{"material": "amorphous SiO₂/largely crystalline HfO₂ with an oxide layer of Nd", "family": "dipole layers between amorphous silica and largely crystalline hafnia", "design": {"dopant": "Nd", "codopant": null, "share": 50}, "added_cations_1e14_per_cm2": {"Nd": 7.26}, "method": "Learned potentials made this structure. NEP89 quenched the two films, and PET-MAD relaxed them, and then, with every mass set to 25 u, melted the middle of the stack at 5000 K, held it at 3200 K for 4.5 ps, cooled it to 1400 K in 9 ps and then to 100 K, and relaxed it. r²SCAN in our DFT code at 500 eV (PAW, Γ point, dipole correction) then relaxed it for up to 12 steps, towards 0.12 eV/Å. Atoms tagged 0 stayed where the potentials put them, and those tagged 2 moved as one body. The undoped stacks' and crystalline oxides' values were calculated beforehand in our DFT code, with the same PAW files. A threshold shift is the vacuum step of a blank, which is the same stack with a layer of HfO₂, less this stack's. The learned potential is poor for open 4f shells, so it melted La in place of Nd, and only the DFT relaxation tells the two apart. There Nd is trivalent, with its 4f electrons held in the core, so their levels are left out of the gap.", "check_against_measurements": "This method missed its check: for six elements, differences between mean shifts were 0.32 V off, where 0.25 was allowed and predicting no change gives 0.44. That supports a large change's direction, and not its size. The other quantities are unchecked. No measured shift was compared for Nd.", "limits": "There is no silicon channel, gate metal or fixed charge, and the layer was put at the interface by hand. The potentials have no explicit long-range electrostatics. PET-MAD's energies favour large dipoles more than r²SCAN's do, so it probably exaggerates differences between layers. The slab's free faces can set its gap. The melt's height is fixed by an assumed volume for each oxide, which the added thickness mostly repeats.", "note": "This is one small glass. Its step scatters from glass to glass by 0.6 to 1.2 V, depending on the layer, so only the mean of many is a prediction. A state's shares are as our DFT code divides it among the atoms, and another division would give other shares.", "caution": "Some of these results are doubtful; see the notes after them.", "zero_of_the_shifts": "The blank only adds HfO₂ to HfO₂, which should shift nothing, yet its vacuum step lies 0.26 ± 0.05 V from that of the stack with no layer, for an unknown cause. So the zero of these shifts is unsure by about that much, and those from the blank were mostly more negative than the measured ones.", "threshold_shift_of_all_cells_V": {"mean": -0.508, "standard_error": 0.069, "cells": 127, "mean_from_the_stack_with_no_layer": -0.242}, "r2SCAN": {"vacuum_step_hafnia_less_silica_eV": -0.873, "slab_gap_eV": 4.409, "highest_filled_state_shares": {"O": 0.95, "Si": 0.01, "Hf": 0.02, "Nd": 0.02}, "lowest_empty_state_shares": {"O": 0.39, "Si": 0.0, "Hf": 0.61, "Nd": 0.0}, "threshold_shift_V": -1.022, "largest_force_left_eV_per_angstrom": 0.072, "dopants": {"Nd": {"effective_coordination_number": 5.65, "oxygen_bond_angstrom": 2.384, "share_of_its_oxygens_on_Si": 0.37, "share_of_its_oxygens_on_Hf": 0.67}}, "Si_O_Si_bridges": 43, "oxygens_on_one_Si": 10, "O_O_bonds": 0}, "structure_from_the_learned_potentials": {"cell_angstrom": [10.5, 10.5, 30.0], "elements": "O O O O Si Si O Si Si Si Si O O Si O O O O Si O O O Si O O O Si Si O Si Si Si Si O O O O Si O O O Si O Si O O O O Si O O O O O O Si Si O Si O O O O O Si O O O O Si O O Hf O O O O O O O O O O O O O O Hf O Hf O Hf O O Hf O O O O O Hf Hf O Hf O O O O O Hf O Hf Hf Hf O Hf O Hf O Hf O O O O O O Hf Hf Hf O Hf O O O Hf Hf Hf O O O O Hf Hf O Nd Nd Nd O O O O Nd Nd O O O O Nd O Nd O O O Nd", "tags": "11100110101111110100100100100100010101110111101110000011010011101010010111211112112221122211221212112121222222211222121212121112221211212112111211111111111111111111", "positions_angstrom": [[1.527, 4.8, 11.506], [10.392, 6.936, 13.413], [2.242, 6.82, 14.505], [1.158, 9.436, 7.565], [10.282, 9.322, 8.371], [6.947, 6.107, 12.706], [1.576, 10.292, 13.041], [3.871, 9.848, 6.879], [0.948, 3.791, 12.607], [7.702, 5.45, 6.83], [3.766, 0.249, 9.754], [4.266, 7.054, 11.165], [0.972, 6.952, 10.231], [9.239, 7.987, 13.71], [3.701, 8.469, 13.292], [9.866, 3.614, 12.527], [6.388, 6.367, 6.631], [10.261, 0.896, 11.44], [8.786, 3.986, 9.223], [4.925, 8.612, 6.709], [10.246, 4.564, 9.577], [4.45, 1.598, 9.2], [5.206, 7.167, 7.392], [7.698, 10.413, 11.012], [5.641, 7.363, 8.957], [8.546, 9.056, 5.791], [4.873, 7.721, 12.542], [4.771, 2.083, 7.687], [7.656, 3.997, 6.096], [1.079, 5.393, 10.018], [1.164, 9.407, 5.953], [3.706, 4.853, 8.287], [9.131, 0.048, 6.194], [4.811, 4.966, 9.517], [3.899, 6.18, 7.352], [8.076, 3.505, 10.618], [9.299, 10.493, 7.824], [8.298, 3.464, 12.232], [7.24, 0.587, 15.006], [5.48, 6.428, 13.372], [9.624, 7.906, 7.91], [9.291, 10.093, 11.21], [1.329, 4.268, 14.094], [6.192, 10.161, 11.641], [4.957, 10.078, 10.6], [0.422, 7.996, 5.545], [2.394, 0.505, 10.608], [6.715, 6.17, 11.089], [5.377, 6.342, 10.166], [3.931, 3.467, 7.455], [6.352, 2.299, 7.555], [4.395, 0.877, 6.644], [0.125, 0.099, 5.487], [2.744, 9.601, 5.694], [7.838, 7.156, 13.538], [1.36, 0.836, 11.857], [9.46, 7.758, 6.275], [9.42, 9.092, 12.478], [7.792, 2.586, 6.901], [8.871, 6.288, 6.054], [5.744, 0.717, 12.765], [7.712, 2.224, 13.047], [7.536, 4.667, 13.019], [8.246, 1.367, 5.912], [6.517, 1.552, 13.961], [8.867, 2.793, 8.113], [1.685, 2.326, 12.482], [2.251, 5.004, 8.986], [7.91, 5.144, 8.436], [1.631, 5.484, 15.171], [3.472, 9.816, 8.467], [10.121, 9.391, 9.984], [2.264, 2.344, 18.776], [2.791, 9.798, 16.14], [1.644, 9.399, 24.51], [0.781, 3.731, 18.403], [7.201, 5.479, 17.114], [6.127, 7.597, 18.782], [3.38, 7.863, 18.746], [6.886, 5.9, 24.513], [3.299, 9.382, 20.853], [8.751, 4.193, 18.886], [1.958, 7.648, 22.693], [9.702, 9.404, 24.46], [9.698, 5.908, 24.467], [8.649, 9.371, 20.878], [7.81, 2.323, 17.09], [5.739, 0.651, 24.081], [4.489, 4.158, 22.5], [8.331, 5.904, 22.991], [5.825, 9.314, 20.637], [4.651, 7.603, 20.297], [4.488, 0.651, 22.495], [7.214, 4.153, 22.697], [7.343, 5.868, 19.178], [7.213, 0.652, 22.697], [0.584, 5.862, 20.258], [4.444, 5.911, 24.458], [8.571, 7.605, 18.904], [8.605, 5.89, 20.86], [5.742, 4.152, 24.084], [4.622, 0.477, 20.433], [7.212, 7.653, 22.699], [4.542, 4.324, 20.401], [1.962, 0.651, 22.693], [9.741, 0.652, 22.507], [9.7, 2.402, 24.462], [6.887, 9.403, 24.513], [1.959, 4.155, 22.687], [3.076, 9.4, 22.977], [4.445, 9.403, 24.45], [10.141, 0.676, 20.396], [2.045, 9.405, 19.125], [0.496, 0.65, 24.088], [9.74, 4.155, 22.508], [5.738, 7.652, 24.085], [5.327, 9.116, 15.376], [0.497, 4.151, 24.088], [5.844, 5.902, 20.569], [0.494, 7.649, 24.091], [0.704, 7.988, 18.608], [1.643, 5.897, 24.511], [0.681, 9.432, 20.664], [1.643, 2.404, 24.504], [3.344, 5.939, 20.816], [6.15, 0.921, 19.197], [7.567, 2.369, 19.033], [3.079, 5.902, 22.98], [8.329, 9.402, 22.989], [4.446, 2.403, 24.449], [10.143, 4.099, 20.368], [6.887, 2.402, 24.508], [8.767, 0.534, 18.906], [0.983, 0.656, 18.668], [8.331, 2.402, 22.987], [10.024, 7.643, 20.329], [3.078, 2.404, 22.975], [8.639, 2.385, 20.82], [0.78, 2.396, 20.578], [9.741, 7.649, 22.507], [6.118, 3.812, 19.161], [3.611, 8.159, 15.374], [7.346, 9.306, 19.29], [4.488, 7.651, 22.497], [9.47, 3.953, 16.593], [4.893, 4.329, 16.602], [5.216, 0.474, 16.682], [5.41, 2.382, 14.838], [3.624, 2.377, 20.67], [0.373, 5.743, 16.16], [6.162, 8.654, 12.242], [2.068, 1.399, 15.1], [9.054, 0.245, 16.392], [0.042, 1.956, 15.769], [4.655, 6.678, 16.268], [9.084, 8.668, 15.149], [3.486, 4.179, 18.711], [1.529, 7.857, 12.246], [3.532, 0.413, 18.79], [1.899, 5.974, 18.274], [2.739, 4.818, 16.134], [3.205, 2.181, 16.942], [7.128, 9.649, 17.319], [6.9, 7.606, 16.148]]}, "structure_after_r2SCAN": {"cell_angstrom": [10.5, 10.5, 30.0], "elements": "O O O O Si Si O Si Si Si Si O O Si O O O O Si O O O Si O O O Si Si O Si Si Si Si O O O O Si O O O Si O Si O O O O Si O O O O O O Si Si O Si O O O O O Si O O O O Si O O Hf O O O O O O O O O O O O O O Hf O Hf O Hf O O Hf O O O O O Hf Hf O Hf O O O O O Hf O Hf Hf Hf O Hf O Hf O Hf O O O O O O Hf Hf Hf O Hf O O O Hf Hf Hf O O O O Hf Hf O Nd Nd Nd O O O O Nd Nd O O O O Nd O Nd O O O Nd", "tags": "11100110101111110100100100100100010101110111101110000011010011101010010111211112112221122211221212112121222222211222121212121112221211212112111211111111111111111111", "positions_angstrom": [[1.687, 4.527, 11.462], [10.709, 6.647, 13.361], [2.705, 6.413, 14.426], [1.158, 9.436, 7.565], [10.282, 9.322, 8.371], [7.068, 5.869, 12.594], [1.824, 10.02, 13.067], [3.871, 9.848, 6.879], [1.093, 3.571, 12.603], [7.702, 5.45, 6.83], [3.887, 0.194, 9.759], [4.365, 7.045, 11.249], [1.117, 6.848, 10.45], [9.501, 7.635, 13.583], [3.992, 8.351, 13.531], [10.0, 3.522, 12.434], [6.388, 6.367, 6.631], [10.447, 0.684, 11.573], [8.786, 3.986, 9.223], [4.925, 8.612, 6.709], [10.232, 4.603, 9.616], [4.45, 1.598, 9.2], [5.206, 7.167, 7.392], [7.901, 10.252, 11.009], [5.641, 7.363, 8.957], [8.546, 9.056, 5.791], [5.078, 7.646, 12.625], [4.771, 2.083, 7.687], [7.656, 3.997, 6.096], [1.132, 5.308, 10.104], [1.164, 9.407, 5.953], [3.706, 4.853, 8.287], [9.131, 0.048, 6.194], [4.806, 4.965, 9.513], [3.899, 6.18, 7.352], [8.128, 3.376, 10.579], [9.299, 10.493, 7.824], [8.446, 3.275, 12.168], [7.654, 0.087, 14.731], [5.681, 6.297, 13.336], [9.624, 7.906, 7.91], [9.476, 9.908, 11.262], [1.357, 4.056, 14.11], [6.375, 10.045, 11.57], [5.168, 10.03, 10.493], [0.422, 7.996, 5.545], [2.571, 0.35, 10.696], [6.773, 6.033, 11.001], [5.405, 6.322, 10.163], [3.931, 3.467, 7.455], [6.352, 2.299, 7.555], [4.395, 0.877, 6.644], [0.125, 0.099, 5.487], [2.744, 9.601, 5.694], [8.109, 6.829, 13.33], [1.543, 0.634, 11.947], [9.46, 7.758, 6.275], [9.642, 8.84, 12.46], [7.792, 2.586, 6.901], [8.871, 6.288, 6.054], [5.958, 0.617, 12.698], [8.09, 1.944, 12.961], [7.51, 4.373, 12.918], [8.246, 1.367, 5.912], [6.944, 1.228, 13.868], [8.867, 2.793, 8.113], [1.839, 2.117, 12.548], [2.251, 5.004, 8.986], [7.91, 5.144, 8.436], [2.126, 5.078, 15.13], [3.472, 9.816, 8.467], [10.243, 9.326, 9.963], [3.02, 1.791, 18.615], [2.806, 8.992, 16.412], [2.46, 8.811, 24.256], [1.533, 3.165, 18.214], [7.872, 4.977, 16.879], [6.866, 7.052, 18.502], [4.127, 7.282, 18.355], [7.702, 5.312, 24.259], [4.061, 8.765, 20.549], [9.511, 3.619, 18.627], [2.774, 7.06, 22.439], [10.517, 8.816, 24.206], [10.514, 5.32, 24.214], [9.446, 8.835, 20.635], [8.405, 1.77, 16.846], [6.555, 0.063, 23.827], [5.304, 3.57, 22.246], [9.146, 5.316, 22.737], [6.588, 8.734, 20.378], [5.371, 7.054, 19.994], [5.304, 0.063, 22.241], [8.03, 3.565, 22.443], [8.094, 5.299, 18.919], [8.029, 0.064, 22.443], [1.356, 5.271, 20.093], [5.26, 5.323, 24.204], [9.301, 7.056, 18.703], [9.376, 5.277, 20.604], [6.558, 3.564, 23.831], [5.354, -0.126, 20.189], [8.028, 7.064, 22.445], [5.334, 3.763, 20.163], [2.777, 0.063, 22.439], [10.556, 0.064, 22.253], [10.516, 1.814, 24.208], [7.703, 8.814, 24.259], [2.775, 3.567, 22.433], [3.892, 8.812, 22.723], [5.261, 8.815, 24.196], [10.932, 0.103, 20.132], [2.759, 8.829, 18.674], [1.312, 0.062, 23.834], [10.556, 3.567, 22.254], [6.554, 7.064, 23.831], [5.593, 8.787, 15.62], [1.312, 3.563, 23.834], [6.595, 5.374, 20.293], [1.31, 7.061, 23.837], [1.452, 7.321, 18.414], [2.458, 5.309, 24.257], [1.454, 8.878, 20.329], [2.459, 1.816, 24.25], [4.109, 5.377, 20.532], [6.905, 0.437, 19.047], [8.347, 1.821, 18.815], [3.895, 5.314, 22.726], [9.144, 8.814, 22.735], [5.262, 1.815, 24.195], [10.906, 3.523, 20.141], [7.703, 1.814, 24.255], [9.538, -0.016, 18.618], [1.755, 0.165, 18.436], [9.146, 1.814, 22.733], [10.804, 7.075, 20.084], [3.894, 1.816, 22.721], [9.438, 1.814, 20.577], [1.578, 1.831, 20.38], [10.557, 7.061, 22.253], [6.912, 3.255, 18.982], [4.044, 7.623, 15.581], [8.121, 8.749, 19.08], [5.304, 7.063, 22.243], [10.26, 3.42, 16.438], [5.485, 3.832, 16.395], [6.035, 0.226, 16.668], [6.043, 2.091, 14.893], [4.386, 1.8, 20.43], [1.044, 5.345, 16.308], [6.334, 8.56, 12.215], [2.581, 0.534, 15.224], [9.513, -0.213, 16.101], [0.64, 1.399, 15.684], [5.237, 6.105, 16.099], [9.361, 8.194, 15.073], [4.273, 3.608, 18.465], [1.899, 7.64, 12.399], [4.333, -0.161, 18.504], [2.631, 5.34, 18.171], [3.308, 4.274, 15.858], [3.901, 1.598, 16.72], [7.764, 9.186, 17.164], [7.341, 7.162, 16.113]]}, "notes_on_the_results": {"known_limit": "Where our DFT code holds a lanthanide's 4f shell in the core, it uses pslibrary's PAW files with an added f projector. That projector was set by agreement with VASP, so a repeat in VASP isn't wholly independent. "}, "run_times": ["melt and quench of 2 cells with the learned potential PET-MAD, 64 runs (164 atoms): 2,869 to 5,592 s each on 4 vCPUs (AMD EPYC, Intel Xeon).", "r²SCAN relaxation in our DFT code, 127 runs (164 atoms): 146 to 1,504 s each on 16 vCPUs (AMD EPYC, Intel Xeon).", "HSE06 single point in our DFT code, 4 runs (164 atoms): 504 to 680 s each on 16 vCPUs (AMD EPYC, Intel Xeon)."]}